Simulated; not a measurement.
{"formula": "Hf3N4", "space_group": "I-43d", "property": "shifts of the vibrations at Γ with pressure", "method": {"name": "harmonic modes at Γ, from force constants by perturbation theory in r²SCAN, in cells with 2% less and more volume, with the shape and atoms relaxed", "program": "The DFT code, with our own scripts for the modes and their slopes", "known_error": "In our tests on 14 insulators without moments, half of 62 measured slopes, all under 10 cm⁻¹ per GPa, were met within 0.4, and nine in ten within 1.1."}, "notes": ["A Grüneisen parameter is −d ln ν/d ln V, and a slope is that times the frequency over the bulk modulus, both at zero pressure and 0 K.", "In our tests, two codes' Grüneisen parameters differed by up to 0.15 for lines above 170 cm⁻¹, and mostly by up to 0.4 for those from 90 to 150, and none under 90 was compared. For a line near 90 cm⁻¹ that pressure softens fast, they were −5.9 and −4.4.", "Polar modes are taken at their transverse frequencies.", "The values leave out spin–orbit coupling.", "The remaining notes are on the crystal's structure and ground state.", "The measured crystal that matches it was made under high pressure, and may be only metastable at normal pressure.", "A real form can lie above another if it is made at high pressure or temperature. DFT can also misrank two forms, as r²SCAN puts rutile above anatase, and hcp Co above bcc.", "The gap in r²SCAN is typically 20 to 30% too narrow, by our tests.", "With spin–orbit coupling a gap in r²SCAN is usually too narrow, so it needn't be nearer the real one than the gap without."], "caution": "The crystal's structure or ground state is in some doubt; see the notes after the results.", "values": {"highest_mode_slope_cm-1_per_GPa": 2.1, "highest_mode_gruneisen_parameter": 0.66, "least_gruneisen_parameter_of_modes_from_50_cm-1": 0.66, "modes": [{"frequency_cm-1": 91, "symmetry": "T2", "allowed_in": "Raman and infrared", "gruneisen_parameter": 3.7, "slope_cm-1_per_GPa": 1.6, "kinetic_energy_and_motion": "Hf 99%"}, {"frequency_cm-1": 101, "symmetry": "E", "allowed_in": "Raman", "gruneisen_parameter": 5.3, "slope_cm-1_per_GPa": 2.5, "kinetic_energy_and_motion": "Hf 99%"}, {"frequency_cm-1": 140, "symmetry": "T1", "allowed_in": "neither Raman nor infrared", "gruneisen_parameter": 2.3, "slope_cm-1_per_GPa": 1.5, "kinetic_energy_and_motion": "Hf 98%"}, {"frequency_cm-1": 181, "symmetry": "A2", "allowed_in": "neither Raman nor infrared", "gruneisen_parameter": 2.76, "slope_cm-1_per_GPa": 2.3, "kinetic_energy_and_motion": "Hf 100%"}, {"frequency_cm-1": 210, "symmetry": "T2", "allowed_in": "Raman and infrared", "gruneisen_parameter": 2.75, "slope_cm-1_per_GPa": 2.7, "kinetic_energy_and_motion": "Hf 85%, N 15%"}, {"frequency_cm-1": 223, "symmetry": "T1", "allowed_in": "neither Raman nor infrared", "gruneisen_parameter": 0.93, "slope_cm-1_per_GPa": 1.0, "kinetic_energy_and_motion": "Hf 100%"}, {"frequency_cm-1": 319, "symmetry": "T2", "allowed_in": "Raman and infrared", "gruneisen_parameter": 2.7, "slope_cm-1_per_GPa": 4.0, "kinetic_energy_and_motion": "N 79%, Hf 21%; stretches Hf–N"}, {"frequency_cm-1": 327, "symmetry": "A1", "allowed_in": "Raman", "gruneisen_parameter": 2.45, "slope_cm-1_per_GPa": 3.7, "kinetic_energy_and_motion": "N 100%; stretches Hf–N"}, {"frequency_cm-1": 412, "symmetry": "T2", "allowed_in": "Raman and infrared", "gruneisen_parameter": 1.17, "slope_cm-1_per_GPa": 2.2, "kinetic_energy_and_motion": "N 97%; stretches Hf–N"}, {"frequency_cm-1": 422, "symmetry": "T1", "allowed_in": "neither Raman nor infrared", "gruneisen_parameter": 1.31, "slope_cm-1_per_GPa": 2.5, "kinetic_energy_and_motion": "N 99%; stretches Hf–N"}, {"frequency_cm-1": 503, "symmetry": "T1", "allowed_in": "neither Raman nor infrared", "gruneisen_parameter": 1.09, "slope_cm-1_per_GPa": 2.5, "kinetic_energy_and_motion": "N 100%; stretches Hf–N"}, {"frequency_cm-1": 519, "symmetry": "T2", "allowed_in": "Raman and infrared", "gruneisen_parameter": 1.5, "slope_cm-1_per_GPa": 3.6, "kinetic_energy_and_motion": "N 98%; stretches Hf–N"}, {"frequency_cm-1": 602, "symmetry": "A2", "allowed_in": "neither Raman nor infrared", "gruneisen_parameter": 0.97, "slope_cm-1_per_GPa": 2.7, "kinetic_energy_and_motion": "N 100%; stretches Hf–N"}, {"frequency_cm-1": 619, "symmetry": "E", "allowed_in": "Raman", "gruneisen_parameter": 1.45, "slope_cm-1_per_GPa": 4.1, "kinetic_energy_and_motion": "N 100%; stretches Hf–N"}, {"frequency_cm-1": 681, "symmetry": "T1", "allowed_in": "neither Raman nor infrared", "gruneisen_parameter": 0.92, "slope_cm-1_per_GPa": 2.9, "kinetic_energy_and_motion": "N 100%; stretches Hf–N"}, {"frequency_cm-1": 702, "symmetry": "E", "allowed_in": "Raman", "gruneisen_parameter": 0.66, "slope_cm-1_per_GPa": 2.1, "kinetic_energy_and_motion": "N 100%; stretches Hf–N"}], "bulk_modulus_GPa": 216}, "measured": ["Measured: bulk modulus 227 GPa (powder, compression measurements).", "Measured: bulk modulus 227 GPa (cubic (c-Hf3N4))."], "structure": {"cell": {"a": 6.708}, "sites": [["Hf", "12a", 0.375, 0, 0.25], ["N", "16c", 0.0649, 0.0649, 0.0649]], "relaxed_in": "r²SCAN", "starting_structure": "a measured one from the Crystallography Open Database"}, "ground_state": {"method": "r²SCAN", "program": "dft", "energy_above_hull_meV_per_atom": 87, "magnetic_order": "none"}, "notes_on_the_results": {"notes": ["A separate calculation of its harmonic spectrum, by frozen waves, found no imaginary mode at its own wavevectors.", "The remaining notes are on the crystal's structure and ground state.", "The crystal lies 87 meV per atom above another structure of this formula, one from OQMD in space group C2/m."]}, "run_times": {"this_property": ["r²SCAN relaxation in a fixed cell, 3 runs (14 atoms, 7×7×7 k-mesh): from 11 s to 21 s (both of those: 3 steps) on 16 vCPUs, summing to 49 s.", "r²SCAN DFPT Γ-point phonons with their ground state, 3 runs (14 atoms, 6×6×6 k-mesh): 43 to 58 s each on 16 vCPUs (AMD EPYC), summing to 2.6 min.", "Together these used 55 vCPU-minutes."]}}